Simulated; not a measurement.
{"series": "A molecule breaks one of a surface atom's bonds (the etchant: HF; the proton's relay: H₂O; the surface: Si(100)-(2×1), with one H on each dimer atom; the site: 1; the atom's end groups: F; the atom's bonds to the solid: 3; the strain, in %: -2; the kind of bond: one to the solid)", "what_changes": "the bond", "about": "These values are gathered from the members' own records, and the series may have further members that aren't given here. A pair of members is compared in the methods that have both. The methods disagree on it if two put it in opposite orders, each by more than any stated margin, and it's otherwise too close to tell if one is within that margin. Signs are counted likewise. A percentage is null where the mean size is within the margin. Agreement between methods doesn't show that they're right.", "quantities": [{"quantity": "the adsorption energy, in eV", "methods_and_checks": ["Plane-wave PAW DFT on slabs in VASP 6.6.1, with no zero-point terms. A learned potential proposed the structures, r²SCAN+rVV10 converged them, and any other method is a single point on those. Where 17 saddles from the same search were set against experiments, mostly for small molecules on silicon and metals, r²SCAN+rVV10's energy from the gas was off by 0.38 eV on average (70% of their mean size), and too low in 16. Against seven measured activation energies of eliminations from silanes, halodisilanes and germanes in the gas, r²SCAN+rVV10 with zero-point terms was off by 0.18 eV on average (8%), and missed our mark on the changes between like reactions (0.28 eV off, or about 100% of their mean size). On those molecules ωB97M-V (7%) and CCSD(T) (5%) met our marks. The highest step of one atom's removal didn't predict the measured activation energies of eight whole etches of Si and SiO₂, and missed our mark. Three of those, all by halogens or their atoms, had a stage for which no path to a stable product was found, and the other five were off by 0.8 eV on average (about 80%). These checks, and any counts of repeated searches, are from calculations in our DFT code, another code. The quickest 26 of 28 steps that were searched afresh in both codes had the same sort of outcome, though in one a search found only a part of the path. Their r²SCAN+rVV10 barriers and other energies differed by a mean 0.018 eV (under 2%), and by at most 0.05 eV but for two reaction energies (0.13 and 0.28 eV), whose searches probably found different products. The other 2 weren't compared. RPBE has no dispersion term, so can put a state that dispersion binds, as it does a large adsorbed molecule, far too high. The methods' agreement is therefore also counted without it. A value “on a cluster” is a hybrid's on the slab, corrected to the named method on a cluster that is cut from it, and so isn't independent of that hybrid's."], "members": [{"member": "to *Si (a back bond)", "note": "Its own record lists a doubt. Its path starts with one bond already parted, for which no saddle was located.", "r²SCAN+rVV10": -0.9, "HSE06-D3(BJ)": -0.79, "rev-vdW-DF2": -0.82, "RPBE": -0.23, "ωB97M-V on a cluster": -0.79}, {"member": "to *SiH (a dimer bond)", "note": "Its own record lists a doubt.", "r²SCAN+rVV10": -0.84, "HSE06-D3(BJ)": -0.73, "rev-vdW-DF2": -0.76, "RPBE": -0.3, "ωB97M-V on a cluster": -0.73}], "agreement": {"margin": 0.03, "all methods but RPBE and ωB97M-V on a cluster": {"on_each_member's_sign": {"agree": 2, "disagree": 0}, "on_each_pair's_order": {"agree": 1, "disagree": 0}}, "all methods": {"on_each_member's_sign": {"agree": 2, "disagree": 0}, "on_each_pair's_order": {"agree": 0, "disagree": 1}}, "HSE06-D3(BJ) against r²SCAN+rVV10": {"on_each_member's_sign": {"agree": 2, "disagree": 0}, "on_each_pair's_order": {"agree": 1, "disagree": 0}, "mean_difference": 0.11, "mean_absolute_difference_as_percent_of_the_mean_size": 12.6, "mean_absolute_difference_in_changes_between_members_as_percent_of_their_mean_size": 0.0}, "rev-vdW-DF2 against r²SCAN+rVV10": {"on_each_member's_sign": {"agree": 2, "disagree": 0}, "on_each_pair's_order": {"agree": 1, "disagree": 0}, "mean_difference": 0.08, "mean_absolute_difference_as_percent_of_the_mean_size": 9.2, "mean_absolute_difference_in_changes_between_members_as_percent_of_their_mean_size": 0.0}, "RPBE against r²SCAN+rVV10": {"on_each_member's_sign": {"agree": 2, "disagree": 0}, "on_each_pair's_order": {"agree": 0, "disagree": 1}, "mean_difference": 0.605, "mean_absolute_difference_as_percent_of_the_mean_size": 69.5, "mean_absolute_difference_in_changes_between_members_as_percent_of_their_mean_size": 216.7}, "ωB97M-V on a cluster against r²SCAN+rVV10": {"on_each_member's_sign": {"agree": 2, "disagree": 0}, "on_each_pair's_order": {"agree": 1, "disagree": 0}, "mean_difference": 0.11, "mean_absolute_difference_as_percent_of_the_mean_size": 12.6, "mean_absolute_difference_in_changes_between_members_as_percent_of_their_mean_size": 0.0}}}, {"quantity": "the reaction energy, in eV", "methods_and_checks": ["Plane-wave PAW DFT on slabs in VASP 6.6.1, with no zero-point terms. A learned potential proposed the structures, r²SCAN+rVV10 converged them, and any other method is a single point on those. Where 17 saddles from the same search were set against experiments, mostly for small molecules on silicon and metals, r²SCAN+rVV10's energy from the gas was off by 0.38 eV on average (70% of their mean size), and too low in 16. Against seven measured activation energies of eliminations from silanes, halodisilanes and germanes in the gas, r²SCAN+rVV10 with zero-point terms was off by 0.18 eV on average (8%), and missed our mark on the changes between like reactions (0.28 eV off, or about 100% of their mean size). On those molecules ωB97M-V (7%) and CCSD(T) (5%) met our marks. The highest step of one atom's removal didn't predict the measured activation energies of eight whole etches of Si and SiO₂, and missed our mark. Three of those, all by halogens or their atoms, had a stage for which no path to a stable product was found, and the other five were off by 0.8 eV on average (about 80%). These checks, and any counts of repeated searches, are from calculations in our DFT code, another code. The quickest 26 of 28 steps that were searched afresh in both codes had the same sort of outcome, though in one a search found only a part of the path. Their r²SCAN+rVV10 barriers and other energies differed by a mean 0.018 eV (under 2%), and by at most 0.05 eV but for two reaction energies (0.13 and 0.28 eV), whose searches probably found different products. The other 2 weren't compared. RPBE has no dispersion term, so can put a state that dispersion binds, as it does a large adsorbed molecule, far too high. The methods' agreement is therefore also counted without it. A value “on a cluster” is a hybrid's on the slab, corrected to the named method on a cluster that is cut from it, and so isn't independent of that hybrid's."], "members": [{"member": "to *Si (a back bond)", "note": "Its own record lists a doubt.", "r²SCAN+rVV10": -0.79, "HSE06-D3(BJ)": -0.56, "rev-vdW-DF2": -0.67, "RPBE": -0.28, "ωB97M-V on a cluster": -0.77}, {"member": "to *SiH (a dimer bond)", "note": "Its own record lists a doubt.", "r²SCAN+rVV10": -1.51, "HSE06-D3(BJ)": -1.31, "rev-vdW-DF2": -1.34, "RPBE": -0.89, "ωB97M-V on a cluster": -1.53}], "agreement": {"margin": 0.03, "all methods but RPBE and ωB97M-V on a cluster": {"on_each_member's_sign": {"agree": 2, "disagree": 0}, "on_each_pair's_order": {"agree": 1, "disagree": 0}}, "all methods": {"on_each_member's_sign": {"agree": 2, "disagree": 0}, "on_each_pair's_order": {"agree": 1, "disagree": 0}}, "HSE06-D3(BJ) against r²SCAN+rVV10": {"on_each_member's_sign": {"agree": 2, "disagree": 0}, "on_each_pair's_order": {"agree": 1, "disagree": 0}, "mean_difference": 0.215, "mean_absolute_difference_as_percent_of_the_mean_size": 18.7, "mean_absolute_difference_in_changes_between_members_as_percent_of_their_mean_size": 4.2}, "rev-vdW-DF2 against r²SCAN+rVV10": {"on_each_member's_sign": {"agree": 2, "disagree": 0}, "on_each_pair's_order": {"agree": 1, "disagree": 0}, "mean_difference": 0.145, "mean_absolute_difference_as_percent_of_the_mean_size": 12.6, "mean_absolute_difference_in_changes_between_members_as_percent_of_their_mean_size": 6.9}, "RPBE against r²SCAN+rVV10": {"on_each_member's_sign": {"agree": 2, "disagree": 0}, "on_each_pair's_order": {"agree": 1, "disagree": 0}, "mean_difference": 0.565, "mean_absolute_difference_as_percent_of_the_mean_size": 49.1, "mean_absolute_difference_in_changes_between_members_as_percent_of_their_mean_size": 15.3}, "ωB97M-V on a cluster against r²SCAN+rVV10": {"on_each_member's_sign": {"agree": 2, "disagree": 0}, "on_each_pair's_order": {"agree": 1, "disagree": 0}, "mean_difference": 0.0, "mean_absolute_difference_as_percent_of_the_mean_size": 1.7, "mean_absolute_difference_in_changes_between_members_as_percent_of_their_mean_size": 5.6}}}]}